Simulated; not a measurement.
{"formula": "Zr2Rh4In3", "space_group": "C2/m", "property": "plasma frequency and Fermi velocity", "method": {"name": "r²SCAN", "program": "The DFT code and BoltzTraP2 26.3.1", "known_error": "In our tests on 28 metals, its plasma frequencies missed the measured ones by 13% in the median and were mostly too high, most of all in the magnets Fe and FeSn, at 1.7 and 2.6 times the measured."}, "notes": ["BoltzTraP2 interpolated the bands from 1063 irreducible k-points. The sums over the Fermi surface are at 300 K, without spin–orbit coupling. The plasma frequency is Drude's, unscreened. All electrons are taken to have one mean free path λ, which isn't calculated. Correlations that make electrons heavier are left out."], "values": {"plasma_frequency_eV": 3.78, "rms_fermi_velocity_1e5_m_per_s": 5.74, "resistivity_times_mean_free_path_1e-16_ohm_m2": 20.3, "lowest_plasma_frequency_eV": 2.7, "highest_plasma_frequency_eV": 5.32, "resistivity_times_mean_free_path_along_best_axis_1e-16_ohm_m2": 10.7, "resistivity_times_mean_free_path_along_worst_axis_1e-16_ohm_m2": 38.2}, "structure": {"cell": {"a": 8.47, "b": 4.317, "c": 8.724, "beta": 98.6}, "sites": [["Zr", "4i", 0.3287, 0, 0.7891], ["Rh", "4i", 0.0145, 0, 0.3232], ["Rh", "4i", 0.3336, 0, 0.1062], ["In", "2a", 0, 0, 0], ["In", "4i", 0.343, 0, 0.4256]], "relaxed_in": "r²SCAN", "starting_structure": "a calculated one from the Alexandria database"}, "ground_state": {"method": "r²SCAN", "program": "dft", "energy_above_hull_meV_per_atom": 84, "magnetic_order": "none"}, "notes_on_the_results": {"notes": ["The plasma frequency is 5.32 eV at 3° from [10−1], 2.71 along b and 2.70 at 5° from [101], with a root mean square of 3.78. On their own k-mesh, these sums have 0.29 states per eV and atom at the Fermi level.", "The resistivity times λ is 10.7 × 10⁻¹⁶ Ω m² at 3° from [10−1], 36.4 at 5° from [101] and 38.2 along b, with a harmonic mean of 20.3."]}, "run_times": {"this_property": ["r²SCAN single point with band energies, 5 runs (9 atoms, 300 k-points): from 11 s (bands at 148 k-points) to 21 s (bands at 1,063 k-points) on 16 vCPUs (AMD EPYC), summing to 80 s.", "BoltzTraP2, band interpolation and Boltzmann transport, 3 runs (9 atoms, 4 bands): from 3 s (148 irreducible k-points) to 7 s (1,063 irreducible k-points) on 4 vCPUs (AMD EPYC), summing to 13 s.", "Together these used 22 vCPU-minutes."]}}